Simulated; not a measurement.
{"formula": "KNiH9C2O10", "space_group": "P-1", "property": "Bader charges", "method": {"name": "r²SCAN+U (U = 2.4 eV on Ni), with Bader's analysis of the density", "program": "our DFT code", "known_error": "In our tests on over 100 crystals, our DFT code's and VASP's mean charges of an element differed by 0.01 e in the median, and by about 0.3 e at most, in perchlorates, where our DFT code's match a calculation with all the electrons."}, "notes": ["A Bader charge is not an oxidation state: in a salt it's usually smaller, and in an alloy it also counts how the atoms share the space.", "Our own script averages the atoms' charges, and gives any maximum of the density on a bond between two like atoms of a non-metal or metalloid to those atoms.", "The remaining notes are on the crystal's structure and ground state.", "In our tests on oxides of divalent Mn or Ni, the gap in r²SCAN with a U was mostly too narrow, by up to 1.8 eV.", "r²SCAN+U can choose the wrong magnetic order, or give one to a crystal that really has none."], "caution": "The crystal's structure or ground state is in some doubt; see the notes after the results.", "values": {"mean_charges_e": {"K": 0.9, "Ni": 1.41, "H": 0.64, "C": 2.36, "O": -1.28}, "mean_basin_volumes_Å3": {"K": 19.4, "Ni": 8.9, "H": 1.6, "C": 3.4, "O": 15.6}}, "structure": {"cell": {"a": 5.335, "b": 6.618, "c": 6.928, "alpha": 63.34, "beta": 90.42, "gamma": 72.32}, "sites": [["K", "1a", 0, 0, 0], ["Ni", "1h", 0.5, 0.5, 0.5], ["H", "1c", 0, 0.5, 0], ["H", "2i", -0.0076, 0.3398, 0.4243], ["H", "2i", 0.1997, 0.7941, 0.5956], ["H", "2i", 0.3641, 0.2536, 0.8734], ["H", "2i", 0.4238, 0.0855, 0.7559], ["C", "2i", 0.3695, 0.3086, 0.2053], ["O", "2i", 0.1381, 0.7321, 0.504], ["O", "2i", 0.1998, 0.3279, 0.0536], ["O", "2i", 0.2831, 0.4387, 0.2983], ["O", "2i", 0.3945, 0.8386, 0.7497], ["O", "2i", 0.4694, 0.2117, 0.7721]], "relaxed_in": "r²SCAN+U (U = 2.4 eV on Ni)", "starting_structure": "a calculated one from the Open Quantum Materials Database"}, "ground_state": {"method": "r²SCAN+U", "program": "our DFT code", "energy_above_hull_meV_per_atom": 0, "magnetic_order": "ferromagnetic", "kind_of_order_is_decided_in_this_method": false}, "notes_on_the_results": {"notes": ["The remaining notes are on the crystal's structure and ground state.", "The magnetic order is undecided, since the lowest states are too close to rank with confidence.", "The gap depends on the order: in r²SCAN+U and on the same k-points, another state, with opposed spins and no net moment, has a gap that is 0.13 eV wider."]}, "run_times": {"this_property": ["Our DFT code, r²SCAN+U single point with Bader charges (23 atoms, 210 k-points, spin-polarised): 40 s on 16 vCPUs (AMD EPYC)."]}}